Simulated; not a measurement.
{"formula": "Sr3Mn2WO9", "space_group": "P-3m1", "property": "Bader charges", "method": {"name": "r²SCAN+U (U = 1.7 eV on Mn and 3 eV on W), with Bader's analysis of the density", "program": "our DFT code", "known_error": "In our tests on over 100 crystals, our DFT code's and VASP's mean charges of an element differed by 0.01 e in the median, and by about 0.3 e at most, in perchlorates, where our DFT code's match a calculation with all the electrons."}, "notes": ["A Bader charge is not an oxidation state: in a salt it's usually smaller, and in an alloy it also counts how the atoms share the space.", "Our own script averages the atoms' charges, and gives any maximum of the density on a bond between two like atoms of a non-metal or metalloid to those atoms.", "Electrons between the atoms, as in an electride, count as an atom's unless the density has a maximum there.", "The values leave out spin–orbit coupling.", "The remaining notes are on the crystal's structure and ground state.", "r²SCAN+U can choose the wrong magnetic order, or give one to a crystal that really has none."], "caution": "The crystal's structure or ground state is in some doubt; see the notes after the results.", "values": {"mean_charges_e": {"Sr": 1.64, "Mn": 1.81, "W": 3.17, "O": -1.3}, "mean_basin_volumes_Å3": {"Sr": 15.8, "Mn": 7.5, "W": 8.2, "O": 12.6}}, "structure": {"cell": {"a": 5.564, "c": 6.859}, "sites": [["Sr", "1a", 0, 0, 0], ["Sr", "2d", "1/3", "2/3", 0.3132], ["Mn", "2d", "1/3", "2/3", 0.8415], ["W", "1b", 0, 0, 0.5], ["O", "3e", 0.5, 0, 0], ["O", "6i", 0.162, 0.838, 0.6608]], "relaxed_in": "r²SCAN+U (U = 1.7 eV on Mn and 3 eV on W)", "starting_structure": "a calculated one from the Alexandria database"}, "ground_state": {"method": "r²SCAN+U", "program": "our DFT code", "energy_above_hull_meV_per_atom": 0, "magnetic_order": "ferromagnetic", "kind_of_order_is_decided_in_this_method": false}, "notes_on_the_results": {"notes": ["The remaining notes are on the crystal's structure and ground state.", "The Mn ions lie on a symmetry axis and, by a rough count from the net moment, may have their d level partly filled, and no run started from a Jahn–Teller distortion that alternates from ion to ion. So r²SCAN+U could have missed a gap that needs such a distortion, or an order of the orbitals or charges.", "The crystal comes out as a metal with its U, which suits insulators: a U favours moments, and an order of charges or orbitals that would open a gap can be missed."]}, "run_times": {"this_property": ["Our DFT code, r²SCAN+U single point with Bader charges (15 atoms, 525 k-points, spin-polarised): 22 s on 16 vCPUs (AMD EPYC)."]}}